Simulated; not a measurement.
{"film": "amorphous In–Zn oxide (In:Zn = 2:1)", "defect": "one added H", "method": "Plane-wave PAW DFT in VASP 6.6.1, with the potentials In_d, Ga_d_GW, Zn, O and H, at 450 eV, in a periodic amorphous cell of about 72 metal atoms, made self-consistent at the one k-point (¼, ¼, ¼). Each run begins with a rough one in PBEsol, which in a charged cell gives a BRMIX warning, as it starts from neutral atoms. Every run is a single point at a structure that r²SCAN relaxed in our DFT code, in a cell that a learned potential had quenched. A defect's structure is a minimum from a search about one site. It needn't be the lowest there, nor its charge the stable one. The cell has one defect for about 100 O, and a uniform background cancels any charge. Its O are matched to the perfect film's by the least movement, which also names any vacant site, and a distance from the defect is from the nearest of that site and its H. r²SCAN and LAK are meta-GGAs, and HSE06 is a screened hybrid. A quadrupole coupling, as NMR sees it, is C_Q = eQV_zz/h, where V_zz is the largest principal value in size of the electric field gradient at the nucleus, with the atoms at rest and no spin. η is that tensor's asymmetry, from 0 to 1, and near 1 the sign of C_Q means little. Q is 2.85783 for ²H, −25.58 for ¹⁷O, 772 for ¹¹⁵In, 107 for ⁷¹Ga and 122 for ⁶⁷Zn, in mb (Pyykkö, Mol. Phys. 116, 1328, 2018), the last good to 8%. The cores are frozen, so their polarisation is left out. The atoms described are any H, any hydroxyl's O, the nearest metal to any H on metal and, where electrons are trapped, the nearby metal or pair of metals whose spheres gain most s electrons in r²SCAN. Beside an H, those must also match the metals that hold the electrons in our DFT code. If that leaves no O or no metal, the most changed one is added, which is that within 4 Å whose 1s level the defect moves most, up or down. In, Ga and Zn count as bonded to O within 2.65, 2.35 and 2.5 Å, and to H within 2.45, 2.2 and 2.25, and H to O within 1.3.", "film's_making": "The film is modelled by 8 cubic, periodic and stoichiometric cells of 168 atoms, with no surface and no hydrogen of their own. A learned potential cooled each from a melt, at 30 K/ps from 1,900 to 700 K, at no pressure. Most compositions were cooled more slowly, but those like this one then tend to crystallise. r²SCAN relaxed the cells to zero pressure, though a cube keeps a shear stress of about 1 GPa, and aged them: it put a vacancy (neutral, and +2) or a proton at each O, or a hydride beside each metal atom, relaxed, undid that and relaxed again, and kept any form that was over 0.04 eV lower with no O–O or metal–metal bond. A wider search can still find lower ones. A sputtered or ALD film isn't made so, and its structure may differ.", "known_errors": "Against PySCF's r²SCAN with all electrons in 11 small molecules, the gradients at In, Ga and Zn were on average 10 to 12% too small with the usual potentials, and 2 to 4% with semicore ones, which free the next s and p shells. With either they were about 4% too small at O, and 3% too large at H. In four cells of amorphous InGaZnO₄, semicore potentials raised In's by 10%, Ga's by 9% and Zn's by 4%. No value here is corrected for that. In five defects' cells with the usual potentials, a cutoff of 600 eV or four k-points moved an element's in r²SCAN by under 1% on average. No larger cell was tried, and no second code has repeated a film.", "lab_check": "Against seven measured couplings of Zn, Ga and O in crystalline oxides and hydroxides, r²SCAN's median miss was 20%, which misses our bar of 15%, LAK's 20% and HSE06's 18%. r²SCAN's were 20 to 26% too small at three Ga, 43% at the one Zn, and up to 17% too large at three O. With semicore potentials, which we tried afterwards, its median miss was 18%. We found none at In or H, or in a film.", "series": "Quadrupole couplings: added H atoms in amorphous In–Zn oxide (In:Zn = 2:1)", "cell": {"name": "cell 5, site 96", "atoms_with_no_defect": "In48 Zn24 O96", "side_Å": 12.98, "film's_density_g/cm³": 6.48}, "charge": "−1", "hydrogen_is": "H on metal", "atoms_within_4_Å_of_the_defect_or_described_below,_by_their_numbers_in_this_cell,_xyz_in_Å": "H 168: 0.00 0.00 0.00; In 14: -0.95 0.75 -1.49; In 20: 0.30 -1.44 1.31; In 32: 2.01 0.93 -0.16; O 167: 0.70 2.27 1.20; O 96: 2.33 -0.60 1.26; O 116: 0.68 -2.56 -0.68; O 144: 0.90 1.84 -1.84; O 124: -1.83 -1.32 1.71; O 78: 0.13 -0.55 -2.85; O 73: -2.75 -0.17 -1.09; In 47: -0.99 1.61 2.30; O 114: 0.21 -0.08 3.05; O 147: -1.80 2.55 -0.52; Zn 57: 1.58 -1.81 -2.26; O 99: 2.99 -0.39 -1.64; Zn 52: -3.36 -0.15 0.81; Zn 64: -0.83 -3.54 -1.37; In 3: 0.18 3.73 -1.18; O 149: -3.12 1.31 2.12", "about_this_form": ["This form came from a search for H on metal, which usually isn't the lowest at this charge: in r²SCAN a hydroxyl beside a metal–metal bond is often lower.", "The film doesn't go back once this defect is undone, so its changes include a lasting rearrangement."], "nuclei": [{"nucleus": "²H of atom 168", "is": "an H on metal", "neighbours_(and_how_many_O_each_metal_has)": "In at 1.92 Å (5 O), In at 1.97 Å (5 O), In at 2.22 Å (5 O); nearest O at 2.66 and 2.71 Å", "C_Q_MHz": {"r²SCAN": 0.052, "LAK": 0.054, "HSE06": 0.053}, "η": {"r²SCAN": 0.45, "LAK": 0.45, "HSE06": 0.45}}, {"nucleus": "¹⁷O of atom 167", "is": "the most changed O within 4 Å", "neighbours_(and_how_many_O_each_metal_has)": "Zn at 2.04 Å (4 O), In at 2.12 Å (5 O), In at 2.31 Å (5 O)", "from_the_defect_Å": 2.66, "in_the_perfect_film": "In at 2.13 Å (6 O), In at 2.19 Å (6 O), In at 2.21 Å (5 O), In at 2.23 Å (5 O)", "moved_from_there_Å": 1.9, "in_the_perfect_film_in_r²SCAN": {"C_Q_MHz": -2.24, "η": 0.33}, "C_Q_MHz": {"r²SCAN": -3.41, "LAK": -3.22, "HSE06": -3.61}, "η": {"r²SCAN": 0.79, "LAK": 0.78, "HSE06": 0.79}}, {"nucleus": "¹¹⁵In of atom 14", "is": "the nearest metal to an H on metal", "neighbours": "O at 2.06, 2.17, 2.17, 2.22 and 2.23 Å; H at 1.92 Å; nearest metal In at 2.97 Å", "from_the_defect_Å": 1.92, "in_the_perfect_film": "O at 2.07, 2.13, 2.17, 2.19, 2.19 and 2.31 Å; nearest metal In at 2.98 Å", "moved_from_there_Å": 0.13, "in_the_perfect_film_in_r²SCAN": {"C_Q_MHz": -157, "η": 0.79}, "C_Q_MHz": {"r²SCAN": -182, "LAK": -180, "HSE06": -194}, "η": {"r²SCAN": 0.32, "LAK": 0.32, "HSE06": 0.32}}], "other_atoms_within_4_Å": {"columns": "the atom (and its neighbours), its distance from the defect in Å, C_Q in MHz in the perfect film in r²SCAN, the same here in r²SCAN, LAK and HSE06, and η here in r²SCAN", "rows": ["In 20 (5 O and 1 H, was 6 O) 1.97 -111 -101 -100 -106 0.79", "In 32 (5 O and 1 H, was 5 O) 2.22 115 160 159 168 0.43", "O 96 (In4) 2.72 1.45 -1.51 -1.39 -1.65 0.47", "O 116 (InZn3) 2.74 -2.04 -1.92 -1.82 -2.04 0.79", "O 144 (In4) 2.75 2.39 1.84 1.75 1.92 0.38", "O 124 (In2Zn2) 2.84 1.64 1.89 1.84 1.90 0.74", "O 78 (In3Zn) 2.90 0.90 0.84 0.84 0.84 0.56", "O 73 (In2Zn2) 2.96 -2.65 -2.43 -2.23 -2.61 0.56", "In 47 (5 O) 2.98 -249 323 318 340 0.46", "O 114 (In3Zn) 3.06 2.71 -3.06 -2.87 -3.22 0.92", "O 147 (In4) 3.16 4.25 3.32 3.03 3.59 0.54", "Zn 57 (4 O, was 5 O) 3.30 14.8 18.2 18.7 18.4 0.39", "O 99 (In3Zn) 3.44 2.65 2.84 2.66 3.02 0.38", "Zn 52 (5 O) 3.46 8.1 9.6 9.9 9.9 0.81", "Zn 64 (4 O) 3.88 31.9 32.3 33.0 32.7 0.72", "In 3 (5 O) 3.92 144 184 183 193 0.60", "O 149 (In3Zn) 3.99 -3.01 -3.38 -3.27 -3.59 0.67"]}, "run_times": ["r²SCAN ground state, with core levels and field gradients, in VASP, 2 runs (168 to 169 atoms): 711 to 785 s each on 16 vCPUs (AMD EPYC).", "LAK ground state, with core levels and field gradients, in VASP (169 atoms): 879 s on 16 vCPUs (AMD EPYC).", "HSE06 ground state, with core levels and field gradients, in VASP (169 atoms): 2,517 s on 16 vCPUs (Intel Xeon)."]}